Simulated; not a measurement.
{"formula": "Ti4Ir2O", "space_group": "Fd-3m", "property": "electric field gradients and quadrupole couplings", "method": {"name": "r²SCAN", "program": "dft", "known_error": "These runs use the DFT code's usual PAW data, as the ground state did."}, "notes": ["The gradients are for atoms at rest. Vzz is the tensor's principal value of largest size. A coupling is the size of eQVzz/h, for the isotope's tabulated quadrupole moment Q (Stone, IAEA, INDC(NDS)-0833, 2021). A site's number counts its element's sites in the structure's order.", "Spin–orbit coupling is left out, which can move the gradients at and beside Ir. In our tests it moved some heavy elements' by next to nothing, and Bi's in Bi₂Se₃ by over half.", "The gradients are those of the magnetic state, whose order, uneven filling of the orbitals or slight distortion can give a site a gradient or an asymmetry that the structure's symmetry forbids. Where it makes a site's atoms differ, the largest is given. An NQR line leaves out the hyperfine field of that order, which would split it."], "caution": "Some of these results are doubtful; see the notes after them.", "structure": {"origin_choice": 2, "cell": {"a": 11.614}, "sites": [["Ti", "16c", 0, 0, 0], ["Ti", "48f", 0.442, 0.125, 0.125], ["Ir", "32e", 0.2161, 0.2161, 0.2161], ["O", "16d", 0.5, 0.5, 0.5]], "relaxed_in": "r²SCAN", "starting_structure": "a guess, made by putting other elements into another crystal's structure, and relaxing or resizing it with learned potentials"}, "values": {"sites": {"Ti1": {"Vzz_1e21_V_per_m2": -3.64, "asymmetry": 0.0, "isotope": "49Ti", "quadrupole_coupling_size_MHz": 21.8, "highest_NQR_line_MHz": 4.66}, "Ti2": {"Vzz_1e21_V_per_m2": -5.35, "asymmetry": 0.42, "isotope": "49Ti", "quadrupole_coupling_size_MHz": 32.0, "highest_NQR_line_MHz": 6.73}, "Ir": {"Vzz_1e21_V_per_m2": 6.62, "asymmetry": 0.0, "Vzz_axis": "along ⟨111⟩", "isotope": "191Ir", "quadrupole_coupling_size_MHz": 131, "highest_NQR_line_MHz": 65.3}, "O": {"Vzz_1e21_V_per_m2": 0.81, "asymmetry": 0.0, "isotope": "17O", "quadrupole_coupling_size_MHz": 0.503, "highest_NQR_line_MHz": 0.151}}}, "ground_state": {"method": "r²SCAN", "program": "dft", "energy_above_hull_meV_per_atom": 0, "magnetic_order": "ferromagnetic", "kind_of_order_is_decided_in_this_method": false}, "notes_on_the_results": {"notes": ["Among the atoms of Ir, Vzz lies along 4 different directions.", "By Löwdin's projections in the DFT code, Ir's d orbitals hold 7.99 electrons, and dxy + dx²−y² − (dxz + dyz)/2 − dz² is +0.07, with z along the axis of Vzz. These counts move charge from anions to cations, so they compare only between sites with like neighbours, and to about 0.03 electron. A positive imbalance makes Vzz more positive, but uneven p orbitals, which aren't counted, often outweigh it.", "The gradient at Ir is less sure than the known error says.", "At Ti1, Ti2 and O, a coarser mesh of k-points may change the gradient by up to a quarter, or by 0.04 × 10²¹ V/m² where it is small.", "The remaining notes are on the crystal's structure and ground state.", "The magnetic order is undecided, since the lowest states are too close to rank with confidence. DFT often gives a metal weak moments that the real one lacks, so this one's may not be real."]}, "run_times": {"this_property": ["r²SCAN single point with electric field gradients (28 atoms, 7×7×7 k-mesh, spin-polarised): 8.3 min on 4 vCPUs (Intel Xeon).", "r²SCAN single point with electric field gradients on a coarser k-mesh as a check (28 atoms, 5×5×5 k-mesh, spin-polarised): 98 s on 4 vCPUs (Intel Xeon).", "r²SCAN single point (28 atoms, 6×6×6 k-mesh, spin-polarised): 45 s on 16 vCPUs (AMD EPYC).", "Together these used 52 vCPU-minutes."]}}